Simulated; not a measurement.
{"formula": "LiNdSn2", "space_group": "Cmcm", "property": "orbital make-up of the electronic states", "method": {"name": "r²SCAN, with Löwdin's projections of the states", "program": "our DFT code", "known_error": "In our tests on 61 crystals, our DFT code and VASP agreed within 0.05 eV on a centre and 1 point on a share nine times in ten, but another choice of orbitals often changes a share by 10 to 60% of itself, and typically moves a centre by 0.1 eV, or by 0.3 for an early metal's d and 0.7 for a metal's p."}, "notes": ["Our DFT code projects the states on free atoms' orbitals, made orthogonal by Löwdin's method, and our own script averages over energy, so counts and shares are approximate.", "A shell's centre is the mean energy of the middle 80% of its filled states, over all its element's atoms, and its marks are the means around their 10% and 90% points. Its count includes its share of the bonds, so a formally empty shell has one too.", "Energies are from the Fermi level, and states are counted down to −17 eV. A shell may have gaps between its marks, so its centre is a mean and needn't be a level. Weight in a distant band can pull a mark far out, and the centre too.", "Densities of states are of both spins, and are converged to about 5%, except beside narrow peaks and in dips. Those at the Fermi level are averaged over about 0.1 eV, so beside a steep edge they take in its tail.", "The rest of the states lies in shells that aren't named, such as most elements' outer s, or in no orbital, as between the atoms. Most metals' empty p shells aren't projected on, so their neighbours' counts and shares take in part of that weight.", "The d shell of Nd is wide enough to take in part of the neighbours' states, so its weight in the filled states and at the Fermi level can be too high.", "These states are calculated without spin–orbit coupling, which would split Sn 5p.", "The remaining notes are on the crystal's structure and ground state.", "A real form can lie above another if it is made at high pressure or temperature. DFT can also misrank two forms, as r²SCAN puts rutile above anatase, and hcp Co above bcc.", "Nd is calculated as trivalent, with its 4f electrons held in the core, so their moment and levels are left out. Its PAW file is pslibrary's, regenerated with an added f projector that was set by agreement with VASP.", "The ground state's values with spin–orbit coupling are our DFT code's without it, plus the changes that VASP finds in r²SCAN, since our DFT code can't add it with our PAW files that hold 4f electrons in the core."], "caution": "The crystal's structure or ground state is in some doubt; see the notes after the results.", "values": {"filled_shells": {"Nd 5d": {"electrons_per_atom": 2.2, "centre_eV": -2.21, "lower_mark_eV": -6.4, "upper_mark_eV": -0.7}, "Sn 5s": {"electrons_per_atom": 1.4, "centre_eV": -7.85, "lower_mark_eV": -9.8, "upper_mark_eV": -4.2}, "Sn 5p": {"electrons_per_atom": 3.0, "centre_eV": -2.8, "lower_mark_eV": -6.2, "upper_mark_eV": -1.2}}, "states_at_the_fermi_level_per_eV_per_atom": 0.26, "mean_states_per_eV_per_atom_in_ranges_from_the_fermi_level": {"−1.5 to 0 eV": 0.3, "−0.3 to 0 eV": 0.2, "0 to 0.3 eV": 0.34, "0 to 1.5 eV": 0.46}, "shares_at_the_fermi_level_percent": {"Nd 5d": 45, "Sn 5p": 41, "Sn 5s": 8, "the rest": 5}, "states_at_the_fermi_level_per_eV_per_atom_of_its_element": {"Nd 5d": 0.47, "Sn 5s": 0.043, "Sn 5p": 0.21}}, "structure": {"cell": {"a": 4.525, "b": 19.094, "c": 4.496}, "sites": [["Li", "4c", 0, 0.1754, 0.25], ["Nd", "4c", 0, 0.392, 0.25], ["Sn", "4c", 0, 0.0441, 0.25], ["Sn", "4c", 0, 0.7501, 0.25]], "relaxed_in": "r²SCAN", "starting_structure": "a calculated one from the Materials Project"}, "ground_state": {"method": "r²SCAN", "program": "our DFT code", "energy_above_hull_meV_per_atom": 30, "magnetic_order_without_4f_moments": "none"}, "notes_on_the_results": {"notes": ["Within 1.5 eV of the Fermi level the density of states, per eV and atom and averaged over about 0.1 eV, is highest (0.77) at +1.40 eV. Within 1.5 eV of the Fermi level it is lowest (0.14) at −0.40 eV.", "The remaining notes are on the crystal's structure and ground state.", "Another structure of this formula, one built by analogy with a form of LiNdGe₂, in space group Pnma, lies 14 meV per atom below the crystal."]}, "run_times": {"this_property": ["Our DFT code, r²SCAN single point with density of states (8 atoms, 8×8×8 k-mesh, 15×15×15 k-mesh for the density of states): 34 s on 16 vCPUs (AMD EPYC)."]}}